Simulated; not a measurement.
{"formula": "Co3CrSe4", "space_group": "P-43m", "property": "altermagnetism and spin splitting", "method": {"name": "r²SCAN", "program": "dft", "known_error": "Its classing of a given order agreed with a second analysis for all 137 antiferromagnets in our tests, so it is as sure as the calculated order and structure."}, "notes": ["These values belong to the calculated collinear order, which may well not be the real one, and another order would have others.", "The remaining notes are on the crystal's structure and ground state.", "r²SCAN's large moments can open a gap in a chalcogenide or pnictide of Fe, Co or Ni that is really a metal, as FeSe is, though a real gap may also be over twice as wide.", "r²SCAN can choose the wrong magnetic order, or give one to a crystal that really has none.", "r²SCAN puts the magnetic metals Cr, Fe and Co too low in energy beside many of their compounds, so this crystal's energy above the hull may be too high."], "caution": "The crystal's structure or ground state is in some doubt; see the notes after the results.", "values": {"is_altermagnet": false, "largest_spin_moment_within_a_sphere_μB": 2.63}, "structure": {"cell": {"a": 5.505}, "sites": [["Co", "3c", 0, 0.5, 0.5], ["Cr", "1b", 0.5, 0.5, 0.5], ["Se", "4e", 0.2465, 0.2465, 0.2465]], "relaxed_in": "r²SCAN", "starting_structure": "a calculated one from the Alexandria database"}, "ground_state": {"method": "r²SCAN", "program": "dft", "energy_above_hull_meV_per_atom": 123, "magnetic_order": "antiferromagnetic"}, "notes_on_the_results": {"notes": ["In the calculated order, spins are opposed in 2/3 of the Co–Cr pairs at 2.75 Å and in half of the Co–Co pairs at 3.89 Å. The real crystal's pattern can be another.", "It isn't an altermagnet, since a translation takes one spin's atoms to the other's, which makes the two spins' bands the same at every k-point. None of the orders that were searched is one.", "The remaining notes are on the crystal's structure and ground state.", "In its magnetic order, a distortion strains the crystal by up to 2.1% and shifts atoms by up to 0.05 Å, which is averaged out in the structure that is given."]}}